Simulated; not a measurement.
{"formula": "LiInSe2", "space_group": "I-42d", "property": "spin–orbit splittings at the band edges", "method": {"name": "r²SCAN with spin–orbit coupling", "program": "dft", "known_error": "In our tests on 11 semiconductors with no atom heavier than tellurium, r²SCAN's split-off energies were typically 5% under the measured ones (in Carrier and Wei, arXiv:cond-mat/0403409), while its gaps are usually too narrow, and its spin splittings have had only one test against measurement (Sakano et al., arXiv:1205.3005)."}, "notes": ["The bands, and so the gap, were made self-consistent with spin–orbit coupling, with no atom moved.", "The remaining notes are on the crystal's structure and ground state.", "The gap in r²SCAN+rVV10 is typically 20 to 30% too narrow, by our tests."], "values": {"r²SCAN_gap_without_the_coupling_eV": 2.16, "r²SCAN_gap_with_the_coupling_eV": 2.05, "valence_top_at": "Γ", "conduction_bottom_at": "Γ", "valence_split_off_energy_eV": 0.38, "valence_spin_splitting_meV": 0, "valence_spin_splitting_coefficient_α_eV_Å": 0.08, "conduction_spin_splitting_meV": 0, "conduction_spin_splitting_coefficient_α_eV_Å": "under 0.05"}, "measured": ["Measured on LiInSe2 (Pna21): band gap 2.86 eV.", "Measured on LiInSe2 (orthorhombic, Pna21): band gap 2.86 eV (direct).", "Measured on LiInSe2 (Pna21): band gap 2.85 eV."], "structure": {"cell": {"a": 5.948, "c": 11.687}, "sites": [["Li", "4a", 0, 0, 0], ["In", "4b", 0, 0, 0.5], ["Se", "8d", 0.241, 0.25, 0.125]], "relaxed_in": "r²SCAN+rVV10", "starting_structure": "a calculated one from the Materials Project"}, "ground_state": {"method": "r²SCAN+rVV10", "program": "dft", "energy_above_hull_meV_per_atom": 0, "magnetic_order": "none"}, "notes_on_the_results": {"notes": ["Without the coupling, the valence edge at Γ has three levels within 74 meV. With it, the second pair of levels there lies 51 meV lower than the first, and the third 410 meV lower. That fits one threefold level which the crystal field has split, with a split-off energy of 381 meV, though the levels' orbitals weren't examined.", "Without the coupling, the conduction edge isn't a threefold level that lies clear of the other bands, so it gets no split-off energy.", "Spins at the valence edge: the band's two branches lie within 1 meV of each other. Near Γ they part by 2αk, with a linear coefficient α of 0.08 eV Å across [0 0 1] and next to nothing along it. The spins turn the opposite way to k as k goes round the point, in Dresselhaus's pattern. Their component along any one axis makes up at most 50% of their squared length, with each direction of k weighted by its splitting squared. Rashba's pattern makes up 0% of the spins' squared length, with the same weights.", "Spins at the conduction edge: the band's two branches lie within 1 meV of each other. Near Γ they have no splitting that is linear in k, or one with a coefficient under 0.05 eV Å. The fit gives about 0.022, which is too small to be resolved here."]}, "run_times": {"this_property": ["r²SCAN single point, 2 runs (8 atoms): 6 s (75 k-points) and 12 s (200 k-points) on 4 vCPUs.", "r²SCAN single point with band energies, 2 runs (8 atoms, 75 k-points): 8 s (bands at 3 k-points) and 16 s (bands at 49 k-points) on 4 vCPUs (AMD EPYC).", "r²SCAN+SOC single point with band energies (8 atoms, 75 k-points, with a search for the band edges over many further k-points): 19 s on 16 vCPUs (AMD EPYC).", "Together these used 7.9 vCPU-minutes."]}}